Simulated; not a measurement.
{"formula": "Ta2O5", "space_group": "C2/c", "property": "point defect", "of": {"defect": "In on Ta's site"}, "method": {"name": "r²SCAN supercell at one k-point, searched from several starting structures in PBEsol, corrected for its size, and set against HSE06's band edges, with the energies of the states that are stable or nearly so from a larger supercell of 168 atoms", "program": "VASP 6.6.1, with our DFT code for the band edges and the permittivity, and pydefect 0.10.1 for the correction", "known_error": "This sort of defect wasn't checked systematically, but donors' levels deeper than 0.1 eV were 0.4 eV from measured ones on average, and anion vacancies' 0.6 eV, and localised holes were up to 0.8 eV too deep; formation energies were 0.5 eV off for Schottky and Frenkel pairs, nearly all in halides, and a like calculation of neutral oxygen vacancies was 0.8 eV off; those tests had no larger supercell."}, "notes": ["Charges from 0 to −2 were calculated, in a supercell of 70 atoms whose images lie 9.7 Å apart. There, at one mean-value k-point, away from Γ, VASP relaxed 28 defect structures with PBEsol, and then, with r²SCAN, the best at each charge that the defect held. A relaxation stops, often at its first step in the second functional, once it is predicted to gain under 4 meV more in the first or 8 meV in the second, and that gain is counted. One that runs out of steps may have up to 50 meV left. The size correction (after Kumagai and Oba) uses a static permittivity of 20 to 47 by axis.", "This In has no valence electron left to give once the defect's charge is −2, so at 0 the further holes are on the host's atoms. Only the nearest neighbours are listed, so longer bonds may be left out. In such a compound of Ta, HSE06's gap may be too wide as well as too narrow, and the levels' depths err with it. The edges' error also passes into the formation energies of charged states, and of those with a shallow or localised carrier.", "The remaining notes are on the crystal's structure and ground state.", "In a wide-gap oxide of Ti, V, Nb, Ta, Mo or W, the gap in r²SCAN is typically 0 to 15% below the measured edge of absorption, by our tests."], "caution": "Some of these results are doubtful; see the notes after them.", "values": {"host_band_gap_eV": 4.69, "stable_charges": [0, -1, -2], "further_charges_may_be_stable": true, "transition_levels": [{"charges": "0/-1", "above_valence_band_eV": null, "below_conduction_band_eV": null}, {"charges": "-1/-2", "above_valence_band_eV": 1.26, "below_conduction_band_eV": 3.43, "kind": "hole localised at the defect"}], "formation_energy_with_fermi_level_at_valence_band_top_eV": {"0": 4.43, "-1": 5.02, "-2": 6.28}, "formation_energy_with_fermi_level_in_mid_gap_eV": 1.59, "growth_for_these_energies": {"favours_the_defect": "most", "chemical_potentials_from_elements_at_0_K_eV": {"In": -3.33, "Ta": -8.07}, "in_equilibrium_with": ["O₂ gas at 1000 K and 1 bar", "solid InTaO₄ from the Materials Project"]}, "unpaired_electrons": {"0": 0, "-1": 1, "-2": 0}, "capture_of_a_carrier": {"charge_before": -1, "captures": "electron", "zero_phonon_line_eV": 3.43, "relaxation_energy_eV": 1.44, "mean_phonon_energy_meV": 53, "huang_rhys_factor": 27.3, "classical_barrier_to_nonradiative_capture_eV": 0.69, "emission_peak_if_radiative_eV": 1.99, "emission_width_at_300_K_eV": 0.74}}, "structure": {"cell": {"a": 12.82, "b": 4.867, "c": 5.534, "beta": 103.83}, "sites": [["Ta", "8f", 0.1403, 0.2463, 0.2653], ["O", "4e", 0, 0.1032, 0.25], ["O", "8f", 0.1103, 0.4452, 0.975], ["O", "8f", 0.2049, 0.0707, 0.6276]], "relaxed_in": "r²SCAN", "starting_structure": "a calculated one from the Open Quantum Materials Database"}, "ground_state": {"method": "r²SCAN", "program": "our DFT code", "energy_above_hull_meV_per_atom": 0, "magnetic_order": "none"}, "notes_on_the_results": {"notes": ["Aligned by the mean electrostatic potential, HSE06's valence-band top lies 0.72 eV below r²SCAN's, and its conduction-band bottom 0.33 eV above r²SCAN's, whose gap is 3.64 eV with the supercell's settings. These values leave out spin–orbit coupling, which narrows the ground state's gap by 0.04 eV. Unless it is said below, a deep level stays put while those edges move, so its depth changes by that edge's shift.", "With r²SCAN, VASP also relaxed the states that are stable or nearly so in a larger supercell, of 168 atoms whose images lie 12.8 Å apart, and corrected them likewise. That changed their energies by +0.03 eV at 0, +0.02 eV at −1 with the hole trapped and +0.09 eV at −2. The results include those changes, while the structures, the relaxation that follows a capture and any other state's energy are the first cell's. Counting from the valence-band top, the first cell alone gave (0/−1) unsettled at 0.60 eV; (−1/−2) at 1.19 eV.", "The level (0/−1) isn't settled, since if the localised hole comes out too deep, it comes out too near the valence band. The crossing (0/−2) doesn't depend on that, and lies 0.93 eV above the valence-band top. At the level (−1/−2) the hole is localised on a single O (one with 1 In and 1 Ta neighbours). Its energy is taken from the orbital that it empties, in the distorted cell with that orbital filled, since r²SCAN would spread it out, and moves with the valence-band top from r²SCAN to HSE06.", "At a charge of −2, it has 6 O at 2.04 to 2.23 Å, where Ta had 6 O at 1.84 to 2.15 Å. At a charge of 0, it has 6 O at 2.00 to 2.33 Å, where Ta had 6 O at 1.84 to 2.15 Å, and lies 0.3 Å off the site, and one O atom has moved 0.7 Å off its site, and two O have formed a bond of 1.51 Å. At a charge of −1 the defect has the localised hole. 76% of its orbital is on one O, with 6% on another O nearby. The first O's bond to Ta, of 1.81 Å, lengthens by 0.22 Å, and its bond to In, of 2.04 Å, lengthens by 0.05 Å.", "At a charge of −1 the defect can capture an electron from the conduction-band bottom, which frees 3.43 eV. The atoms then move, by 3.4 amu^½ Å in mass-weighted distance, and give 1.44 eV to phonons, so the emission peaks at 1.99 eV. Of that relaxation, 0.37 eV is the correction for the cell's size, mostly for the ions' polarisation beyond it. The motion and its forces are only those within the cell. By the forces that set off that motion, the phonons' mean energy is 53 meV, and so the Huang–Rhys factor is 27. That makes the band 0.65 eV wide at half its height in the cold, and 0.74 eV at 300 K. The two states' parabolas cross 0.69 eV up, which is the classical barrier to capture without light. Any error in HSE06's gap passes into these energies. Stiff modes rule the phonons' mean energy, so the Huang–Rhys factor is a lower bound. In our tests in GaN, this method's emission peaks were 0.15 to 0.9 eV too low.", "No run was made at a positive charge, since the search stops where PBEsol shows no level of the defect's own for more holes, so such a state isn't ruled out.", "By this method a hole also traps itself in the perfect crystal, by 0.51 eV, so no more than the rest of its depth binds it to the defect.", "These numbers aren't settled, and are only for information. Counted from the valence-band top, the runs put the level (0/−1) at 0.59 eV.", "O₂ is taken as no richer than at 1000 K and 1 bar, and all else is at 0 K. With the Fermi level less than 1.55 eV below the conduction-band bottom its energy is below zero, so it would form until it had pushed the Fermi level back.", "The functionals r²SCAN, HSE06 and DD-RSH-CAM agree that this defect can turn negative (an acceptor level), and that it is stable at a charge of 0, −1 and −2. A level counts here however deep it is, and needn't dope the crystal. Further charges may be stable in each. Of the levels that can be compared, (−1/−2) differs most: r²SCAN, HSE06 and DD-RSH-CAM put it 27%, 27% and 39% of the way up their gaps, and differ by 12% of the gap. Levels that aren't settled in r²SCAN are left out of this comparison, and the functionals may differ more on those. These results aren't independent: each hybrid starts from r²SCAN's structures and spins and tries no other charge, and r²SCAN takes HSE06's band edges.", "Across a series of dopants on Ta's site in this crystal, r²SCAN, HSE06 and DD-RSH-CAM mostly agree on the trend of the levels that all three give as values. Among 12 dopants, 37 pairs of those levels have the same charges and lie at least 5% of the gap apart in some functional, and all three put 31 of these pairs in the same order. That leaves out any level that one of them doesn't settle, on which they may agree less. On whether a dopant can turn positive, negative, both or neither anywhere in the gap, they agree for 11 of the 12 whose stable charges all three give."]}, "run_times": {"this_property": ["Our DFT code, r²SCAN single point (14 atoms, 60 k-points): 4 s on 4 vCPUs (AMD EPYC).", "Our DFT code, HSE06 single point with band energies (14 atoms, 36 k-points, bands at 7 k-points): 61 s on 16 vCPUs (AMD EPYC).", "Our DFT code, r²SCAN single point with band energies (14 atoms, 120 k-points, bands at 4 k-points): 8 s on 4 vCPUs (AMD EPYC).", "Our DFT code, r²SCAN DFPT Γ-point phonons, permittivity and Born charges with their ground state (14 atoms, 60 k-points, further k-points of its own for the field's response): 23 s on 16 vCPUs (AMD EPYC).", "pydefect, finite-size charge corrections, 17 runs: 2 to 3 s each on 4 vCPUs (Intel Xeon), summing to 43 s.", "Its runs, timed or not, include those on the perfect crystal, and any on an element, but not those behind its hull of competing phases."]}}